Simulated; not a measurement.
{"title": "Co-reactant's ligand exchange, on hydroxylated β-Ga₂O₃(010), with 5.8 terminal OH and 5.8 bridging OH per nm²: first ZnEt₂ binds at O–H and loses Et as C₂H₆; and in this step H₂O replaces the grafted group's Et with OH, releasing C₂H₆", "sort": "co-reactant's ligand exchange", "process": "Steps of this sort occur in a co-reactant's half-cycle of atomic layer deposition. These molecules and this surface are one of many combinations that were calculated for comparison, and need not be a working process.", "equation": "O–ZnEt* + H₂O → O–Zn(OH)* + C₂H₆", "notation": "A star marks what is bound to the surface. The atoms before a grafted atom count the surface's hydrogens that its ligands have taken, and it may be bonded to more. Et is ethyl.", "surface": "hydroxylated β-Ga₂O₃(010), with 5.8 terminal OH and 5.8 bridging OH per nm², carrying the product of O–H* + ZnEt₂ → O–ZnEt* + C₂H₆. Its Zn atom is bonded to one O and two OH of the face's own", "molecules": ["ZnEt₂, diethylzinc (DEZ)", "H₂O, water", "C₂H₆, ethane"], "series": [{"series": "on several surfaces: first ZnEt₂ binds at X–H and loses Et as C₂H₆; and in this step H₂O replaces the grafted group's Et with OH, releasing C₂H₆", "what_changes": "the surface", "here": "hydroxylated β-Ga₂O₃(010), with 5.8 terminal OH and 5.8 bridging OH per nm²"}, {"series": "on hydroxylated β-Ga₂O₃(010), with 5.8 terminal OH and 5.8 bridging OH per nm²: first ZnL₂ binds at O–H and loses L as HL; and in this step H₂O replaces the grafted group's L with OH, releasing HL", "what_changes": "the ligand L", "here": "Et"}], "method": {"slab": "The slab was cut from the bulk crystal, with 6 planes, of which the lowest 2 are held. Water was split on it, at places that were sought with the learned potential PET-MAD and ranked in r²SCAN+rVV10. Its back has the same ending, which is held too. The cell has r²SCAN+rVV10's own lattice constants. For this record DFT relaxed all but the 64 held atoms of the slab's 175 (Ga₄₈ZnC₂H₃₆O₈₈), in a periodic cell of 11.59 by 12.21 Å at 104° (1.37 nm²) that is 27.5 Å high.", "dft": "Plane-wave PAW DFT in our DFT code, with a cutoff of 540 eV (around which the plane waves fade out), the Γ point alone, Gaussian smearing of 0.01 eV and a dipole correction. Each gas is one molecule in a box, at the same cutoff. Structures were converged on r²SCAN+rVV10's own forces, to 0.03 eV/Å unless a doubt says otherwise, by our optimiser, in which a learned potential only chooses the next point. Each energy is then a single point with a search for lower electronic states, magnetic ones included. The values in HSE06-D3(BJ), rev-vdW-DF2, RPBE and ωB97M-V are such single points on r²SCAN+rVV10's structures, and not those methods' own minima or saddles. RPBE has no dispersion term, so can put a state that dispersion binds, as it does a large adsorbed molecule, far too high.", "search": "Paths were searched with the potential PET-MAD (PET-MAD-S 1.6, learned from r²SCAN without spin), with D3(BJ) added. From 4 choices of reacting atoms it relaxed 224 poses with the bonds half made, tried to climb from 33 of them to saddles, and drove the bonds from 20 other starts, and found 46 paths, repeats included. The choices were of these sorts: at the grafted Zn, with the molecule's hydrogen going straight to the Et; at the grafted Zn, with the molecule's proton passed on by an OH bonded to two Ga; at the grafted Zn, with the molecule's proton passed on by an OH bonded to one Ga; at the grafted Zn, with the molecule's proton passed on by an OH bonded to one Ga and one Zn. A second learned potential made 163 further searches for saddles and relaxed 200 poses of the adsorbed gas. The path that is given began as the second potential's proposal. 6 of the lowest paths were then tried in DFT. The record gives one that runs downhill from the gas if there is one, and otherwise the lowest, preferring those without side reactions. Each saddle has a negative curvature in DFT, and was followed down on both sides. A lower path, or another reaction altogether, may exist. Any barrier between the gas and the path's start wasn't searched for in DFT.", "zero_point_terms": "They are harmonic, from the vibrations of 16 atoms at and around the reacting bonds, with all the others held. Each is for r²SCAN+rVV10's own states, and needn't suit a method whose value is between others.", "warnings": "The optimiser's points go through the program's interface for dynamics, which can warn of a trajectory's energy whenever the search jumps to an unrelated structure. A real change of electronic state at a given structure shows against its single point, and is then listed as a doubt."}, "known_errors": ["This sort of step missed our check against measurements. Against 4 measured apparent activation energies, of silanes with silica's OH and of water with Al–CH₃, with zero-point terms added, r²SCAN+rVV10 was off by 0.27 eV on average (31% of their mean size), and too low in 2. On the same structures the error was 0.26 eV (30%) in HSE06-D3(BJ), 0.28 eV (33%) in rev-vdW-DF2, 0.48 eV (56%) in RPBE. Of 5 differences over 0.3 eV between those cases, r²SCAN+rVV10 had the right sign in 3, and was off by 0.45 eV (55%) on average. One reference was measured in supercritical CO₂, and one is our slope through two measured rates. No barrier of a metal precursor, or on a nitride, was checked. As a rough test of energies, one molecule's ligand exchanges in r²SCAN+rVV10 released this share of a whole cycle's measured heat, which includes the film's condensation: 72% for Al₂O₃.", "In 97 random steps of this kind, searched with one potential, a second search with twice the tries found a path more than 0.1 eV lower, or one with no barrier, in 16, where barriers averaged 0.9 eV. Three slower ones hadn't ended, and neither search can find a mechanism that wasn't among its routes.", "On our structures, mostly of non-metals, VASP's single points repeated 133 of r²SCAN+rVV10's barriers to 0.008 eV on average (1% of their mean size), and 159 reaction energies to 0.012 eV (1%). A finer k-mesh moved such values by under 0.01 eV on average (under 1%), and by 0.17 eV at most.", "Energies are electronic ones, extrapolated to no smearing, with no zero-point, thermal or entropy terms and no spin–orbit coupling. They hold for this slab and coverage, and the slab's size wasn't varied for this case."], "doubts": ["Some of these results are doubtful; see the notes after them."], "reacting_bonds": {"site_and_mechanism": "at the grafted Zn, with the molecule's hydrogen going straight to the Et", "bonds_to_form": ["H177–C170", "Zn168–O176"], "bonds_to_break": ["O176–H177", "Zn168–C170"]}, "outcome": "One saddle was found on the path.", "values": [{"quantity": "barrier", "definition": "The energy of the saddle less that of the adsorbed complex. The path itself starts 0.22 eV above the latter, and no barrier between those two was calculated.", "eV": {"r²SCAN+rVV10": 0.58, "HSE06-D3(BJ)": 0.63, "rev-vdW-DF2": 0.66, "RPBE": 0.62, "ωB97M-V": 0.65}, "agreement": "The slab's 4 methods with dispersion span 0.08 eV, or 14% of r²SCAN+rVV10's value.", "zero_point_term_to_add_eV": {"r²SCAN+rVV10": -0.14}}, {"quantity": "saddle's energy from the gas", "definition": "The energy of the saddle less that of the reactants apart. It's negative where the saddle lies below the gas's level.", "eV": {"r²SCAN+rVV10": -0.35, "HSE06-D3(BJ)": -0.14, "rev-vdW-DF2": -0.08, "RPBE": 0.53, "ωB97M-V": -0.13}, "agreement": "The slab's 4 methods with dispersion agree on the sign, and span 0.27 eV, or 77% of r²SCAN+rVV10's value. RPBE, without dispersion, has the opposite sign to r²SCAN+rVV10.", "zero_point_term_to_add_eV": {"r²SCAN+rVV10": 0.0}}, {"quantity": "reverse barrier", "definition": "The energy of the saddle less that of the path's end.", "eV": {"r²SCAN+rVV10": 1.06, "HSE06-D3(BJ)": 1.09, "rev-vdW-DF2": 1.06, "RPBE": 1.17, "ωB97M-V": 1.24}, "agreement": "The slab's 4 methods with dispersion span 0.18 eV, or 17% of r²SCAN+rVV10's value.", "zero_point_term_to_add_eV": {"r²SCAN+rVV10": -0.12}}, {"quantity": "adsorption energy", "definition": "The energy of the adsorbed complex less that of the reactants apart. It's negative where the gas binds, before it reacts. Only places near the reacting sites were searched.", "eV": {"r²SCAN+rVV10": -0.93, "HSE06-D3(BJ)": -0.78, "rev-vdW-DF2": -0.74, "RPBE": -0.09, "ωB97M-V": -0.78}, "agreement": "The slab's 4 methods with dispersion agree on the sign, and span 0.19 eV, or 20% of r²SCAN+rVV10's value. RPBE, without dispersion, has the same sign as r²SCAN+rVV10.", "zero_point_term_to_add_eV": {"r²SCAN+rVV10": 0.14}}, {"quantity": "reaction energy", "definition": "The energy of the products apart less that of the reactants apart. It's negative where the step releases energy. The surface after was relaxed from this path's end, and may not be in its lowest form.", "eV": {"r²SCAN+rVV10": -1.16, "HSE06-D3(BJ)": -1.0, "rev-vdW-DF2": -0.99, "RPBE": -0.95, "ωB97M-V": -1.11}, "agreement": "The slab's 4 methods with dispersion agree on the sign, and span 0.17 eV, or 15% of r²SCAN+rVV10's value. RPBE, without dispersion, has the same sign as r²SCAN+rVV10.", "zero_point_term_to_add_eV": {"r²SCAN+rVV10": 0.09}}, {"quantity": "reaction energy to the lowest product found", "definition": "The same equation's energy, to the lowest product of a separate search over sites and conformers, which a learned potential proposed and DFT relaxed. No path to that product was calculated. This case's series take this value. Its route or site, before it relaxed: at the grafted Zn, with the molecule's proton passed on by an OH bonded to one Ga and one Zn. In it O152 is bonded to H177, Ga125 and Zn168; Zn168 is bonded to O135, O176, O154 and O152; O176 is bonded to H178, Zn168 and Ga126; H177 is bonded to O152.", "eV": {"r²SCAN+rVV10": -1.26, "HSE06-D3(BJ)": -1.13, "rev-vdW-DF2": -1.1, "RPBE": -1.1, "ωB97M-V": -1.21}, "agreement": "The slab's 4 methods with dispersion agree on the sign, and span 0.16 eV, or 13% of r²SCAN+rVV10's value. RPBE, without dispersion, has the same sign as r²SCAN+rVV10."}, {"quantity": "reaction energy before anything leaves", "definition": "The energy of the path's end less that of the reactants apart.", "eV": {"r²SCAN+rVV10": -1.41, "HSE06-D3(BJ)": -1.23, "rev-vdW-DF2": -1.14, "RPBE": -0.65, "ωB97M-V": -1.37}, "agreement": "The slab's 4 methods with dispersion agree on the sign, and span 0.27 eV, or 19% of r²SCAN+rVV10's value. RPBE, without dispersion, has the same sign as r²SCAN+rVV10.", "zero_point_term_to_add_eV": {"r²SCAN+rVV10": 0.12}}, {"quantity": "desorption energy of what leaves", "definition": "The energy of the products apart less that of the path's end. It includes the surface's relaxation afterwards, and no barrier to it was searched for.", "eV": {"r²SCAN+rVV10": 0.24, "HSE06-D3(BJ)": 0.23, "rev-vdW-DF2": 0.15, "RPBE": -0.3, "ωB97M-V": 0.26}, "agreement": "The slab's 4 methods with dispersion agree on the sign, and span 0.11 eV, or 46% of r²SCAN+rVV10's value. RPBE, without dispersion, has the opposite sign to r²SCAN+rVV10.", "zero_point_term_to_add_eV": {"r²SCAN+rVV10": -0.02}}], "rate_constants": {"about": "log₁₀ of rates in s⁻¹ over one saddle at one site, by harmonic transition-state theory. Each takes its method's energies, and r²SCAN+rVV10's quantum vibrations of the atoms that the zero-point terms cover, with those under 50 cm⁻¹ raised to that. The spread is that of the methods with dispersion. It isn't the whole error, since tunnelling, other paths, anharmonic motion and the other atoms' entropy are left out. None is given where a barrier is too low for the theory, or from a molecule that the method binds by under 3kT. They haven't been checked against measurements, and aren't rates of growth or etching.", "tables": [{"of": "From the gas over the saddle. It's for a free site and an ideal gas at 1 Torr, and holds while adsorbed molecules mostly desorb again. None is given where they would mostly fill the site.", "rates": [{"celsius": 100, "log10_per_second": {"r²SCAN+rVV10": null, "HSE06-D3(BJ)": 3.6, "rev-vdW-DF2": 2.7, "RPBE": -5.5, "ωB97M-V": 3.4}}, {"celsius": 200, "log10_per_second": {"r²SCAN+rVV10": null, "HSE06-D3(BJ)": 3.1, "rev-vdW-DF2": 2.4, "RPBE": -4.1, "ωB97M-V": 2.9}}, {"celsius": 300, "log10_per_second": {"r²SCAN+rVV10": 4.6, "HSE06-D3(BJ)": 2.8, "rev-vdW-DF2": 2.2, "RPBE": -3.1, "ωB97M-V": 2.7}, "spread_in_decades": 2.4}, {"celsius": 400, "log10_per_second": {"r²SCAN+rVV10": 4.1, "HSE06-D3(BJ)": 2.6, "rev-vdW-DF2": 2.1, "RPBE": -2.4, "ωB97M-V": 2.5}, "spread_in_decades": 2.0}]}, {"of": "From the adsorbed complex over the saddle. The molecule can desorb instead, so this doesn't rank gases by how readily they react.", "rates": [{"celsius": 100, "log10_per_second": {"r²SCAN+rVV10": 6.6, "HSE06-D3(BJ)": 5.9, "rev-vdW-DF2": 5.4, "RPBE": null, "ωB97M-V": 5.6}, "spread_in_decades": 1.2}, {"celsius": 200, "log10_per_second": {"r²SCAN+rVV10": 7.9, "HSE06-D3(BJ)": 7.3, "rev-vdW-DF2": 7.0, "RPBE": null, "ωB97M-V": 7.1}, "spread_in_decades": 0.9}, {"celsius": 300, "log10_per_second": {"r²SCAN+rVV10": 8.7, "HSE06-D3(BJ)": 8.3, "rev-vdW-DF2": 8.0, "RPBE": null, "ωB97M-V": 8.1}, "spread_in_decades": 0.7}, {"celsius": 400, "log10_per_second": {"r²SCAN+rVV10": 9.3, "HSE06-D3(BJ)": 8.9, "rev-vdW-DF2": 8.7, "RPBE": null, "ωB97M-V": 8.8}, "spread_in_decades": 0.6}]}, {"of": "Backwards from the path's end over the saddle. The molecule can desorb instead, so this doesn't rank gases by how readily they react.", "rates": [{"celsius": 100, "log10_per_second": {"r²SCAN+rVV10": -1.2, "HSE06-D3(BJ)": -1.5, "rev-vdW-DF2": -1.2, "RPBE": null, "ωB97M-V": -3.6}, "spread_in_decades": 2.4}, {"celsius": 200, "log10_per_second": {"r²SCAN+rVV10": 1.5, "HSE06-D3(BJ)": 1.2, "rev-vdW-DF2": 1.5, "RPBE": null, "ωB97M-V": -0.4}, "spread_in_decades": 1.9}, {"celsius": 300, "log10_per_second": {"r²SCAN+rVV10": 3.2, "HSE06-D3(BJ)": 3.0, "rev-vdW-DF2": null, "RPBE": null, "ωB97M-V": 1.6}}, {"celsius": 400, "log10_per_second": {"r²SCAN+rVV10": 4.4, "HSE06-D3(BJ)": 4.2, "rev-vdW-DF2": null, "RPBE": null, "ωB97M-V": 3.1}}]}]}, "states": {"about": "All of these are r²SCAN+rVV10's, unless a key names another method. An atom's number is its place in the cell, and a bonded neighbour is any atom within about 1.3 times the sum of the covalent radii, which at a saddle can be a mere contact. Energies count from the surface before the step, with any arriving gas far away. An imaginary wavenumber is from DFT's curvature along a direction that the optimiser's model gave, so its size is a lower limit. Stiff vibrations are the harmonic ones above 1300 cm⁻¹, of the atoms around the reacting bonds alone. A slab's gap and edges are those of the whole thin slab at its k-points, surface states and underside included, so they aren't the material's own. Where a molecule has no bound empty level, its LUMO is a state of its box. The dipole is the whole cell's, and is positive where its positive end is on top.", "in_order": [{"state": "the surface before the step", "is": "a minimum", "lengths_Å": {"Zn168–C170": 1.95}, "bonded_neighbours_Å": {"Zn168": "C170 1.95, O135 1.95, O152 2.09, O154 2.16", "C170": "H174 1.09, H175 1.10, C169 1.53, Zn168 1.95"}, "bader_charges_e": {"Zn168": 1.1, "C170": -0.28}, "gap_eV": {"r²SCAN+rVV10": 2.34, "HSE06-D3(BJ)": 3.28}, "band_edges_from_the_vacuum_eV": {"r²SCAN+rVV10": {"highest_filled": -5.83, "lowest_empty": -3.48}, "HSE06-D3(BJ)": {"highest_filled": -6.41, "lowest_empty": -3.13}}, "dipole_e_Å": -0.06}, {"state": "the arriving gas", "is": "a molecule of H₂O", "lengths_Å": {"O176–H177": 0.96}, "stiff_vibrations_per_cm": [1642, 3811, 3913], "bonded_neighbours_Å": {"O176": "H177 0.96, H178 0.96", "H177": "O176 0.96"}, "bader_charges_e": {"O176": -1.13, "H177": 0.57}, "homo_lumo_gap_eV": {"r²SCAN+rVV10": 7.22, "HSE06-D3(BJ)": 7.97}}, {"state": "the adsorbed complex", "is": "a minimum off the path, the lowest that was found with the gas whole, which may lie at another site", "energy_eV": -0.93, "lengths_Å": {"O176–H177": 0.97, "O176–Ga127": 2.16, "H178–O140": 1.73}, "bonded_neighbours_Å": {"Ga127": "O129 1.91, O135 1.95, O107 1.95, O154 1.95, O112 2.06, O176 2.16", "O140": "H151 1.01, Ga143 1.89, Ga120 2.02", "O176": "H177 0.97, H178 0.99, Ga127 2.16", "H177": "O176 0.97", "H178": "O176 0.99"}, "bader_charges_e": {"Ga127": 2.03, "O140": -1.3, "O176": -1.24, "H177": 0.62, "H178": 0.64, "sum over the atoms from the gas": 0.02}, "gap_eV": {"r²SCAN+rVV10": 2.45, "HSE06-D3(BJ)": 3.38}, "dipole_e_Å": -0.05, "other_bonds_since_the_reactants": "Ga127–O176 formed"}, {"state": "the path's start", "is": "a minimum", "energy_eV": -0.71, "lengths_Å": {"H177–C170": 2.06, "Zn168–O176": 2.91, "O176–H177": 0.98, "Zn168–C170": 1.98}, "other_bonds_since_the_reactants": "Ga126–O176 formed"}, {"state": "the saddle", "is": "a saddle", "energy_eV": -0.35, "lengths_Å": {"H177–C170": 1.41, "Zn168–O176": 2.71, "O176–H177": 1.27, "Zn168–C170": 2.08}, "angles_deg": {"O176–H177–C170": 169, "Zn168–C170–H177": 63, "H177–O176–Zn168": 40, "C170–Zn168–O176": 66}, "imaginary_wavenumber_per_cm": 1080, "bonded_neighbours_Å": {"Zn168": "O135 1.91, O152 1.98, O154 2.07, H177 1.91, C170 2.08", "C170": "H174 1.09, H175 1.10, H177 1.41, C169 1.53, Zn168 2.08", "O176": "H178 0.97, Ga126 2.04", "H177": "C170 1.41, Zn168 1.91"}, "bader_charges_e": {"Zn168": 1.28, "C170": -0.38, "O176": -1.22, "H177": 0.43}, "gap_eV": {"r²SCAN+rVV10": 3.39, "HSE06-D3(BJ)": 4.5}, "dipole_e_Å": 0.41, "other_bonds_since_the_reactants": "Ga126–O176 formed"}, {"state": "the path's end", "is": "a minimum", "energy_eV": -1.41, "lengths_Å": {"H177–C170": 1.09, "Zn168–O176": 1.94, "O176–H177": 2.97, "Zn168–C170": 3.37}, "bonded_neighbours_Å": {"Zn168": "O135 1.88, O176 1.94, O152 2.00, O154 2.09", "C170": "H174 1.09, H177 1.09, H175 1.10, C169 1.52", "O176": "H178 0.96, Zn168 1.94, Ga126 2.09", "H177": "C170 1.09"}, "bader_charges_e": {"Zn168": 1.37, "C170": 0.04, "O176": -1.24, "H177": 0.01}, "gap_eV": {"r²SCAN+rVV10": 3.42, "HSE06-D3(BJ)": 4.64}, "dipole_e_Å": 0.38, "other_bonds_since_the_reactants": "Ga126–O176 formed"}, {"state": "the surface after the step", "is": "a minimum", "lengths_Å": {"Zn168–O176": 1.92}, "stiff_vibrations_per_cm": [3806, 3816, 3834], "bonded_neighbours_Å": {"Zn168": "O135 1.88, O176 1.92, O152 2.02, O154 2.08", "O176": "H178 0.96, Zn168 1.92, Ga126 2.03"}, "bader_charges_e": {"Zn168": 1.36, "O176": -1.23}, "gap_eV": {"r²SCAN+rVV10": 3.42, "HSE06-D3(BJ)": 4.63}, "band_edges_from_the_vacuum_eV": {"r²SCAN+rVV10": {"highest_filled": -6.54, "lowest_empty": -3.13}, "HSE06-D3(BJ)": {"highest_filled": -7.38, "lowest_empty": -2.75}}, "dipole_e_Å": 0.23, "other_bonds_since_the_reactants": "Ga126–O176 formed"}, {"state": "the leaving gas", "is": "a molecule of C₂H₆", "lengths_Å": {"H177–C170": 1.09}, "bonded_neighbours_Å": {"C170": "H177 1.09, H174 1.09, H175 1.09, C169 1.52", "H177": "C170 1.09"}, "bader_charges_e": {"C170": 0.06, "H177": -0.02}, "homo_lumo_gap_eV": {"r²SCAN+rVV10": 8.37, "HSE06-D3(BJ)": 8.77}}]}, "structures": {"about": "Positions in Å of the reacting groups and the atoms that hold them, with the vacuum along +z. The slab is periodic in its plane, so two bonded atoms may be printed a cell apart. The minima and saddles are r²SCAN+rVV10's.", "the path's start": "Ga126 8.92 3.99 15.60; O135 5.85 5.96 15.67; O152 4.02 4.22 17.17; O154 4.50 7.50 17.09; Zn168 5.41 5.66 17.56; C169 7.65 6.62 19.21; C170 6.42 5.71 19.26; H171 7.42 7.59 18.78; H172 8.07 6.80 20.21; H173 8.46 6.20 18.60; H174 6.67 4.75 19.73; H175 5.68 6.14 19.94; O176 7.50 3.66 17.29; H177 7.19 4.28 17.98; H178 7.80 2.83 17.68", "the saddle": "Ga126 8.85 4.00 15.68; O135 5.88 5.96 15.60; O152 3.98 4.22 17.20; O154 4.64 7.45 17.15; Zn168 5.42 5.55 17.41; C169 7.76 6.58 19.10; C170 6.65 5.52 19.08; H171 7.49 7.44 18.47; H172 7.96 6.96 20.10; H173 8.69 6.19 18.70; H174 6.88 4.70 19.77; H175 5.73 5.94 19.53; O176 7.50 3.84 17.20; H177 6.99 4.66 18.03; H178 7.75 3.02 17.65", "the path's end": "Ga126 8.80 4.03 15.71; O135 5.89 5.94 15.41; O152 4.15 4.19 17.17; O154 5.07 7.25 17.27; Zn168 5.82 5.30 17.18; C169 7.66 8.52 19.04; C170 7.73 7.03 19.35; H171 7.32 8.71 18.02; H172 6.98 9.05 19.71; H173 8.64 8.99 19.15; H174 8.16 6.84 20.33; H175 6.73 6.58 19.35; O176 7.33 4.09 17.19; H177 8.34 6.50 18.61; H178 7.54 3.52 17.94"}, "notes_on_the_results": {"doubts": ["In the adsorbed complex, from which the barrier counts, the gas is bonded to Ga127 and not to the reacting site. By the saddle that hold has given way to Ga126–O176, and the value includes that change."]}, "run_times": ["search for the lowest product with the learned potential PET-MAD and D3(BJ), 2 runs (178 to 183 atoms): 590 to 1,101 s each on 16 vCPUs (AMD EPYC).", "first guesses at the step's saddles with the learned potential PET-MAD and D3(BJ), 2 runs (178 to 183 atoms): 541 to 707 s each on 16 vCPUs (AMD EPYC, Intel Xeon).", "relaxations with a learned potential, and not DFT, 3 runs (170 to 178 atoms): 54 to 71 s each on one shared H100.", "checks of the proposed structures with the learned potential PET-MAD and D3(BJ), 3 runs (178 to 183 atoms): 63 to 308 s each on 8 vCPUs (AMD EPYC).", "r²SCAN+rVV10 relaxation in our DFT code, with the learned potential PET-MAD choosing the steps, 14 runs (168 to 178 atoms): 39 to 314 s each on 16 vCPUs (AMD EPYC, Intel Xeon).", "r²SCAN+rVV10 single point in our DFT code, with a search for lower electronic states, 17 runs (168 to 178 atoms): 55 to 188 s each on 16 vCPUs (AMD EPYC, AMD EPYC 9755, Intel Xeon).", "r²SCAN+rVV10 relaxation of a molecule in our DFT code, with the learned potential PET-MAD choosing the steps, 4 runs (3 to 15 atoms): 12 to 38 s each on 8 vCPUs (AMD EPYC, Intel Xeon).", "r²SCAN+rVV10 single point of a molecule in our DFT code, with a search for lower electronic states, 4 runs (3 to 15 atoms): 15 to 37 s each on 8 vCPUs (AMD EPYC, AMD EPYC 9755, Intel Xeon).", "search for the step's paths with the learned potential PET-MAD and D3(BJ) (178 atoms): 9,803 s on 16 vCPUs (AMD EPYC).", "searches for saddles and their ends with a learned potential, and not DFT, 3 runs (178 atoms): 20 to 493 s each on one shared H100.", "turning groups about their bonds, with no energies: 4 s on 4 vCPUs (AMD EPYC).", "r²SCAN+rVV10 search for saddles and their ends in our DFT code, with the learned potential PET-MAD choosing the steps (178 atoms): 3,060 s on 16 vCPUs (Intel Xeon).", "rev-vdW-DF2 single point in our DFT code, with a search for lower electronic states, 2 runs (170 to 175 atoms): 65 to 81 s each on 16 vCPUs (AMD EPYC).", "RPBE single point in our DFT code, with a search for lower electronic states, 2 runs (170 to 175 atoms): 86 to 281 s each on 16 vCPUs (Intel Xeon).", "HSE06-D3(BJ) single point in our DFT code, with a search for lower electronic states, 2 runs (170 to 175 atoms): 17 to 18 s each on one H100.", "ωB97M-V single point in our DFT code, with a search for lower electronic states, 2 runs (170 to 175 atoms): 33 to 35 s each on one H100.", "rev-vdW-DF2 single point of a molecule in our DFT code, with a search for lower electronic states, 2 runs (3 to 8 atoms): 11 to 17 s each on 8 vCPUs (AMD EPYC).", "RPBE single point of a molecule in our DFT code, with a search for lower electronic states, 2 runs (3 to 8 atoms): 6 to 9 s each on 8 vCPUs (AMD EPYC).", "HSE06-D3(BJ) single point of a molecule in our DFT code, with a search for lower electronic states, 2 runs (3 to 8 atoms): 12 to 19 s each on 8 vCPUs (AMD EPYC).", "ωB97M-V single point of a molecule in our DFT code, with a search for lower electronic states, 2 runs (3 to 8 atoms): 34 to 64 s each on 8 vCPUs (AMD EPYC, AMD EPYC 9755).", "rev-vdW-DF2 single points on 4 structures in our DFT code, with a search for lower electronic states (178 atoms): 248 s on 16 vCPUs (AMD EPYC).", "RPBE single points on 4 structures in our DFT code, with a search for lower electronic states (178 atoms): 186 s on 16 vCPUs (AMD EPYC).", "HSE06-D3(BJ) single points on 4 structures in our DFT code, with a search for lower electronic states (178 atoms): 69 s on one H100.", "ωB97M-V single points on 4 structures in our DFT code, with a search for lower electronic states (178 atoms): 132 s on one H100.", "r²SCAN+rVV10 force constants by finite differences in our DFT code, 5 runs (170 to 178 atoms): 499 to 2,581 s each on 16 vCPUs (AMD EPYC, Intel Xeon).", "r²SCAN+rVV10 force constants by finite differences in our DFT code, 2 runs (3 to 8 atoms): 35 to 123 s each on 8 vCPUs (AMD EPYC)."]}